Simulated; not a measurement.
{"fragment": "Al(CH3)2", "formula": "AlC2H6", "covered_by": "CH3*, 8 in the cell, or 7.9 a nm²", "face": "RhAl(110)", "about": "Part of a network of reactions for the thermal atomic layer deposition of RhAl on itself. The slab was cut from the crystal at rev-vdW-DF2's lattice (a = 2.990 Å), and is 6.4 Å thick, with its lowest 50% of atoms held and Al and Rh outermost. In rev-vdW-DF2 it had the lowest surface energy of 8 endings of 5 low-index faces that aren't polar, each in its smallest cell, at chemical potentials midway between those of the film's equilibria with its two neighbouring solids. In rev-vdW-DF2's tests of this slab with Cl, CO and an adatom, a finer k-mesh than the energies' moved an energy of adsorption by up to 0.04 eV (2.3%), a wider cell (where the site was the same) by 0.009 eV (0.5%), and more held layers by 0.06 eV (3.7%), where the percentages are of those energies' mean size.", "method": "Plane-wave PAW DFT in our DFT code. rev-vdW-DF2 made the structures and vibrations, from starts that learned potentials proposed, and r²SCAN+rVV10, optB88-vdW and RPBE are single points on those structures. optB88-vdW is close kin to rev-vdW-DF2, so their agreement shows little. RPBE has no dispersion, so it binds large fragments too weakly, to the slab and to each other. A star marks what is adsorbed. Energies are electronic, with no zero-point energy unless they say so. PET-MAD ran with D3 dispersion. The slab is Al32Rh32, with its lowest 32 atoms held, in a cell of 1.01 nm² by 25 Å, with a dipole correction. Its k-mesh is 2×2 shifted for structures and 3×3 for energies, which are extrapolated from a Gaussian smearing of 0.2 eV. Each energy had a search for lower electronic states. rev-vdW-DF2's also tested for a magnet, and the other methods have spin only where it found one. In a bond or a structure the slab's atoms are marked (s) and the layer's (l), and z is from the slab's highest atom under the layer alone. Atoms count as bonded within 1.22 times the sum of their covalent radii plus 0.1 Å, and hollows of different stacking aren't told apart. Wavenumbers are with the slab held still, so by the reduced mass the stretch of a bond to one of its atoms is too low, by up to about half where that atom is much the lighter. The layer is held still too, so the stretch of a heavy atom's bond to one of its light atoms can be several times too low. The layer's copies are spectators, and whatever the equation names is added to them. Every structure has that same count, which stay whole on the slab but are arranged anew, and its energy is taken against the layer alone, as its own search arranged it, which needn't be the lowest way. What is added can squeeze the spectators into the rest of a small cell, which can cost more than on a wide face at this coverage. Only a metal atom that is added, bare or in a complex, may bond to spectators, and not if one of its ligands is their like. Any other bond to one counts as another species, and so as another step. Whether such a layer would form, or last at a process's temperature, isn't tested here.", "the_layer_alone_in_rev-vdW-DF2": {"copies_by_their_bonds": {"C to 1 Rh": 8}}, "known_errors": ["Against 9 binding energies of H, O and small molecules on Ru, Rh and Ir, derived from measurements, the mean absolute error was 0.33 eV (29% of the mean size) in rev-vdW-DF2, 0.49 (43%) in r²SCAN+rVV10, 0.33 (29%) in optB88-vdW and 0.29 (25%) in RPBE. In rev-vdW-DF2, all of them were too strong. RPBE's error is mostly that of NH₃ and two alkanes, which it binds too weakly or not at all. In rev-vdW-DF2, 7 differences between them of over 0.2 eV (0.61 on average) were 25% off, and 100% had the right sign. So rev-vdW-DF2 missed our pass mark (0.2 eV and 25%, with differences under 50% off and 85% right in sign). Trends between faces are barely tested. No measured case had a halogen, a precursor or a large ligand, or was on Mo or a compound.", "In all 26 whole reactions that were checked against tabulated enthalpies (of metal halides, carbonyls and RuO₄), all four methods put the way from the gaseous precursor to the film too far uphill, by a mean 1.6 to 1.9 eV a molecule (47% to 57% of the mean size). Their spread doesn't show this error, and how it's shared among the steps is unknown.", "That check is of clean faces. Among spectators only two values were checked, water's binding among O on Ru and CO's barrier to burning among O on Rh (with 0.44 of a layer, against the measured 0.5), and the mean absolute error was 0.18 eV (20% of the mean size) in rev-vdW-DF2, 0.33 (37%) in r²SCAN+rVV10, 0.18 (21%) in optB88-vdW and 0.27 (30%) in RPBE. These are too few for a pass.", "A lower arrangement may exist. A fragment that is no step's reactant has seldom had such a start.", "Of 161 random states and tops on covered faces, a search twice as long from another seed found one lower by over 0.1 eV for 29 (18%), by 1.12 eV at most, and only a higher one for 25. It found one for 1 of the 2 that had none.", "In 14 random cases with no spin in the narrower cells, VASP's r²SCAN+rVV10 gave the saddles' heights over their two ends within 0.008 eV of this program's on average (1.0% of their mean size), and 0.04 eV at worst."], "search": "The learned potential PET-MAD relaxed 72 starts, and then 32 changes to the lowest. Some were set aside, as it bonded to a spectator (40 starts); a spectator rose out of contact with the slab (16 starts); it broke up (1 start); two spectators came within bonding distance (1 start). Another learned potential relaxed the lowest again. DFT relaxed 3 of the proposed structures.", "reaction": "Al(solid) + 2 CH4(g) → Al(CH3)2* + H2(g)", "its_energy_eV": {"covered": {"rev-vdW-DF2": 1.15, "r²SCAN+rVV10": 0.85, "optB88-vdW": 1.03, "RPBE": 2.55, "range": "1.70 eV, 122% of their mean size (0.30 eV without RPBE)", "signs": "agree"}, "clean": {"rev-vdW-DF2": -0.13, "r²SCAN+rVV10": -0.23, "optB88-vdW": -0.2, "RPBE": 0.62}}, "rise_from_the_clean_face_eV": {"rev-vdW-DF2": 1.27, "r²SCAN+rVV10": 1.07, "optB88-vdW": 1.23, "RPBE": 1.93, "range": "0.86 eV, 63% of their mean size (0.20 eV without RPBE)", "signs": "agree"}, "in_rev-vdW-DF2": {"bonded": "Al to 1 Rh", "bonded_on_the_clean_face": "Al to 2 Al and 2 Rh; C to 1 Rh", "bonds_to_the_slab_Å": {"Al1–Rh(s)": [2.49]}, "own_bonds_Å": {"Al1–C2": 2.0, "C2–H3": 1.1, "C2–H4": 1.1, "C2–H5": 1.1, "Al1–C6": 2.0, "C6–H7": 1.1, "C6–H8": 1.1, "C6–H9": 1.1}, "bader_charge_e": 0.64, "bader_charges_e": {"Al1": 2.09, "C2": -0.67, "H3": -0.01, "H4": -0.01, "H5": -0.01, "C6": -0.68, "H7": -0.01, "H8": -0.04, "H9": -0.01}, "work_function_eV": {"the_layer_alone": 4.65, "with_it": 4.5}, "wavenumbers_cm-1": "80 96 132 146 152 184 197 228 262 552 561 579 624 653 709 1150 1176 1392 1399 1405 1411 2910 2925 2969 2987 3020 3047", "to_the_nearest_spectators_Å": ["H8–H(l) 1.91", "H3–H(l) 1.99", "H8–H(l) 2.11"], "structure_Å": "Al1 0.00 0.00 2.41; C2 -0.98 0.81 3.94; H3 -1.39 1.82 3.85; H4 -0.23 0.83 4.75; H5 -1.80 0.16 4.29; C6 1.26 -1.24 3.36; H7 0.67 -1.84 4.07; H8 1.87 -1.93 2.76; H9 1.95 -0.64 3.98; Rh(s) -0.24 0.03 -0.07; H(l) 3.62 -2.13 2.02; H(l) -2.43 2.75 2.43; H(l) 0.43 -3.39 2.29"}, "run_times": ["a search for a fragment's layers with the learned potential PET-MAD (120 atoms): 3,419 s on 16 vCPUs (AMD EPYC).", "anneals by molecular dynamics, and relaxations with a learned potential, and not DFT (96 atoms): 130 s on one shared H100.", "relaxations with a learned potential, and not DFT, 2 runs (96 to 105 atoms): 2 to 3 s each on one shared H100.", "rev-vdW-DF2 relaxation of a slab in our DFT code, 7 runs (96 to 105 atoms): 85 to 246 s each on 16 vCPUs (AMD EPYC, Intel Xeon).", "rev-vdW-DF2 single point on a slab in our DFT code, with a search for lower electronic states, 4 runs (96 to 105 atoms): 20 to 595 s each on 16 vCPUs (AMD EPYC, Intel Xeon).", "a search for a fragment's poses with the learned potential PET-MAD (73 atoms): 666 s on 16 vCPUs (Intel Xeon).", "a search for a fragment's poses among spectators with the learned potential PET-MAD (105 atoms): 526 s on 16 vCPUs (AMD EPYC).", "r²SCAN+rVV10 single point on a slab in our DFT code, with a search for lower electronic states, 2 runs (96 to 105 atoms): 125 to 149 s each on 16 vCPUs (AMD EPYC, Intel Xeon).", "optB88-vdW single point on a slab in our DFT code, with a search for lower electronic states, 2 runs (96 to 105 atoms): 46 to 78 s each on 16 vCPUs (AMD EPYC, Intel Xeon).", "RPBE single point on a slab in our DFT code, with a search for lower electronic states, 2 runs (96 to 105 atoms): 44 to 62 s each on 16 vCPUs (Intel Xeon).", "rev-vdW-DF2 force constants of an adsorbate by finite differences in our DFT code, 2 runs (105 atoms): 508 to 571 s each on 16 vCPUs (AMD EPYC, Intel Xeon)."]}